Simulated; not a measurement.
{"formula": "MgSnVF6", "space_group": "P-31c", "property": "refractive index and optical absorption", "method": {"name": "r²SCAN+U by independent particles, moved to HSE06's gap, without excitons, local fields, phonons or spin–orbit coupling", "program": "dft", "known_error": "We have no test on magnets, and in our tests on 54 other crystals with direct gaps over 1.2 eV, it missed the refractive index measured below the gap by 3% on average."}, "notes": ["In a magnet one shift for all transitions is crude, and those within an ion's own shell, which colour many such crystals, are missing.", "Spin–orbit coupling, which is left out, narrows the band gap by an estimated 0.05 eV, and may move the onsets by as much.", "The onsets share the error of HSE06's gap. In our tests on 44 magnetic insulators of 3d metals, HSE06 missed the measured gap, mostly an edge of absorption, by 0.7 eV on average, and was usually too wide.", "The remaining notes are on the crystal's structure and ground state.", "In our tests on five chlorides and bromides, the gap in r²SCAN with a U was up to 1.5 eV too narrow. We have tested no fluoride, whose gap may be several eV too narrow.", "r²SCAN+U can choose the wrong magnetic order, or give one to a crystal that really has none."], "caution": "The crystal's structure or ground state is in some doubt; see the notes after the results.", "values": {"refractive_index_at_long_wavelengths": 1.63, "electronic_permittivity": 2.65, "refractive_index_at_589_nm": 1.66, "birefringence_at_long_wavelengths": 0.0, "birefringence_at_589_nm": 0.0, "abbe_number": 27, "onset_of_direct_absorption_at_1_per_μm_eV": 3.36, "onset_above_band_gap_eV": 0.27, "onset_of_direct_absorption_at_10_per_μm_eV": 5.84, "direct_absorption_at_589_nm_per_μm": 0, "efficiency_of_an_ideal_solar_cell_0.5_μm_thick_by_direct_absorption_percent": 1.8}, "structure": {"cell": {"a": 5.38, "c": 10.131}, "sites": [["Mg", "2c", "1/3", "2/3", 0.25], ["Sn", "2b", 0, 0, 0], ["V", "2d", "2/3", "1/3", 0.25], ["F", "12i", 0.0132, 0.3668, 0.1429]], "relaxed_in": "r²SCAN+U (U = 1 eV on V)", "starting_structure": "a calculated one from the Alexandria database"}, "ground_state": {"method": "r²SCAN+U", "program": "dft", "energy_above_hull_meV_per_atom": 86, "magnetic_order": "ferromagnetic", "kind_of_order_is_decided_in_this_method": false}, "notes_on_the_results": {"notes": ["Every transition is moved up by 0.92 eV, which makes the least direct gap 3.18 eV, as in HSE06. The band gap in HSE06 is 3.10 eV, and without phonons nothing is absorbed between the two.", "The transition across r²SCAN+U's least direct gap, at Γ, is weak: its Kane energy 2|p|²/m is 0.07 eV, as a mean over polarisations (0.10 across c and 0.00 along c). That is summed over the 3 transitions within about 0.03 eV of the lowest. The first transition at that point whose mean Kane energy is 1 eV or more lies 2.41 eV higher.", "Some polarisation reaches 1 per μm at 3.32 eV, and at 3.47 eV all of them do, a spread of 0.15 eV. By axis, it is first reached at 3.32 eV across c and 3.47 eV along c.", "Up to 10 eV, the mean ε₂, smoothed, has peaks of 0.29 at 4.3 eV and 4.6 at 7.0 eV.", "Sunlight (AM1.5G) offers 1.4 mA/cm² above the band gap of 3.10 eV, of which a film 500 nm thick on a mirror, with no reflection at its front, absorbs 0.7 by direct transitions. With only the radiative loss of a perfect absorber with that gap, a film's efficiency would be 1.8%.", "The remaining notes are on the crystal's structure and ground state.", "The magnetic order is undecided, since the lowest states are too close to rank with confidence.", "The gap depends on the order: in r²SCAN+U and on the same k-points, another state, with opposed spins and no net moment, has a gap that is 0.13 eV wider."]}, "run_times": {"this_property": ["HSE06 single point with band energies (18 atoms, 32 k-points, bands at 1 k-point, spin-polarised): 49 s on 16 vCPUs (AMD EPYC).", "r²SCAN+U single point with independent-particle optics, 2 runs (18 atoms, 196 k-points, spin-polarised): 21 s (1 k-point for the optics, 36 empty bands) and 5.6 min (65 empty bands) on 16 vCPUs (AMD EPYC).", "Together these used 1.8 vCPU-hours."]}}